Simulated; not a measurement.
{"material": "amorphous SiO₂/largely crystalline HfO₂ with an oxide layer of 50% Dy and 50% Hg", "family": "dipole layers between amorphous silica and largely crystalline hafnia", "design": {"dopant": "Hg", "codopant": "Dy", "share": 50}, "added_cations_1e14_per_cm2": {"Dy": 3.63, "Hg": 3.63}, "method": "Learned potentials made this structure. NEP89 quenched the two films, and PET-MAD relaxed them, and then, with every mass set to 25 u, melted the middle of the stack at 5000 K, held it at 3200 K for 4.5 ps, cooled it to 1400 K in 9 ps and then to 100 K, and relaxed it. r²SCAN in our DFT code at 500 eV (PAW, Γ point, dipole correction) then relaxed it for up to 12 steps, towards 0.12 eV/Å. Atoms tagged 0 stayed where the potentials put them, and those tagged 2 moved as one body. The undoped stacks' and crystalline oxides' values were calculated beforehand in our DFT code, with the same PAW files. A threshold shift is the vacuum step of a blank, which is the same stack with a layer of HfO₂, less this stack's. The learned potential is poor for open 4f shells, so it melted Y in place of Dy, and only the DFT relaxation tells the two apart. There Dy is trivalent, with its 4f electrons held in the core, so their levels are left out of the gap.", "check_against_measurements": "This method missed its check: for six elements, differences between mean shifts were 0.32 V off, where 0.25 was allowed and predicting no change gives 0.44. That supports a large change's direction, and not its size. The other quantities are unchecked. Measured with Dy alone, in other stacks: about −0.25 V from a 1 nm cap, of which an unknown share reached the interface (Van Elshocht et al., Journal of Vacuum Science and Technology B 27, 209, 2009). No measured shift was compared for Hg.", "limits": "There is no silicon channel, gate metal or fixed charge, and the layer was put at the interface by hand. The potentials have no explicit long-range electrostatics. PET-MAD's energies favour large dipoles more than r²SCAN's do, so it probably exaggerates differences between layers. The slab's free faces can set its gap. The melt's height is fixed by an assumed volume for each oxide, which the added thickness mostly repeats.", "note": "This is one small glass. Its step scatters from glass to glass by 0.6 to 1.2 V, depending on the layer, so only the mean of many is a prediction. A state's shares are as our DFT code divides it among the atoms, and another division would give other shares.", "caution": "Some of these results are doubtful; see the notes after them.", "zero_of_the_shifts": "The blank only adds HfO₂ to HfO₂, which should shift nothing, yet its vacuum step lies 0.26 ± 0.05 V from that of the stack with no layer, for an unknown cause. So the zero of these shifts is unsure by about that much, and those from the blank were mostly more negative than the measured ones.", "r2SCAN": {"vacuum_step_hafnia_less_silica_eV": -0.911, "slab_gap_eV": 2.988, "highest_filled_state_shares": {"O": 0.91, "Si": 0.0, "Hf": 0.03, "Dy": 0.01, "Hg": 0.05}, "lowest_empty_state_shares": {"O": 0.54, "Si": 0.04, "Hf": 0.04, "Dy": 0.02, "Hg": 0.36}, "threshold_shift_V": -0.191, "largest_force_left_eV_per_angstrom": 0.492, "dopants": {"Dy": {"effective_coordination_number": 6.37, "oxygen_bond_angstrom": 2.307, "share_of_its_oxygens_on_Si": 0.24, "share_of_its_oxygens_on_Hf": 0.86}, "Hg": {"effective_coordination_number": 2.41, "oxygen_bond_angstrom": 2.082, "share_of_its_oxygens_on_Si": 0.8, "share_of_its_oxygens_on_Hf": 0.4}}, "Si_O_Si_bridges": 41, "oxygens_on_one_Si": 14, "O_O_bonds": 0}, "structure_from_the_learned_potentials": {"cell_angstrom": [10.5, 10.5, 29.0], "elements": "O Si O Si O O Si Si O Si O Si O O O O Si O O O O Si Si O O O Si O O O O O Si O O O O Si O O O O Si O O Si Si Si O O O Si O O Si O O O O O O Si Si O O O O O Si Si Si Si O O O O O Hf O Hf O Hf O O O O Hf O O O Hf O O O Hf Hf O O O O O Hf O O O Hf O O O O O Hf Hf Hf Hf Hf Hf O O Hf O O O O Hf Hf O Hf O O Hf O Hf O O O O Hf Hf Hf O O O O Dy O O Hg O Dy O Hg O Dy O Dy O Hg O O Hg O", "tags": "110001111000001110101000011001101010100010010100000011001001111111111100121211121111221212211211111221221222122112122122212212122222111122121211111111111111111111", "positions_angstrom": [[2.331, 5.001, 15.435], [6.843, 2.438, 11.208], [5.775, 4.204, 5.477], [0.482, 7.724, 6.12], [7.397, 4.171, 7.487], [2.591, 3.536, 9.856], [5.731, 10.273, 10.772], [2.172, 2.216, 10.732], [6.452, 3.642, 12.184], [7.151, 4.893, 6.04], [1.87, 5.605, 8.356], [2.647, 4.184, 8.366], [4.549, 8.046, 6.378], [10.038, 4.964, 7.352], [6.855, 2.64, 9.578], [7.562, 5.331, 10.105], [6.44, 6.441, 9.74], [0.224, 9.252, 5.576], [7.411, 7.759, 9.764], [6.677, 8.81, 7.491], [5.768, 1.221, 11.468], [1.114, 0.074, 6.028], [10.056, 5.0, 5.72], [2.691, 8.866, 8.281], [0.391, 0.531, 7.397], [3.414, 6.097, 13.267], [2.239, 6.264, 14.364], [0.072, 7.45, 7.696], [1.223, 1.496, 5.247], [10.143, 6.089, 9.844], [2.263, 7.623, 15.258], [8.544, 4.627, 5.216], [2.857, 9.805, 9.651], [0.797, 4.043, 5.24], [5.373, 2.292, 19.966], [3.434, 2.932, 5.532], [7.009, 10.245, 9.809], [5.918, 7.465, 7.009], [4.088, 4.281, 7.63], [10.306, 6.548, 5.238], [4.058, 9.637, 14.065], [8.363, 1.619, 7.582], [0.286, 5.98, 8.376], [9.511, 3.658, 10.04], [2.669, 10.062, 6.082], [9.713, 5.578, 13.73], [9.507, 0.617, 8.204], [7.537, 9.067, 8.837], [5.611, 6.534, 8.301], [2.092, 7.518, 6.068], [8.942, 9.605, 8.309], [4.738, 3.371, 6.434], [8.373, 1.992, 11.661], [9.841, 1.065, 9.692], [7.131, 2.637, 7.971], [1.788, 3.089, 7.494], [9.302, 5.196, 12.197], [5.706, 2.26, 7.204], [6.842, 6.506, 6.072], [0.742, 6.197, 13.704], [4.479, 9.978, 9.808], [9.706, 2.232, 10.766], [5.626, 9.287, 13.604], [5.296, 6.271, 10.869], [9.834, 4.253, 14.744], [2.285, 8.918, 10.884], [5.688, 9.153, 11.981], [2.304, 0.843, 9.821], [6.233, 0.982, 15.276], [9.088, 5.113, 10.601], [1.808, 2.898, 5.856], [3.081, 8.616, 6.716], [9.362, 9.328, 15.88], [2.018, 8.97, 23.78], [3.87, 9.725, 18.22], [5.518, 8.968, 23.776], [7.129, 9.647, 18.106], [9.028, 5.799, 18.445], [8.99, 9.861, 20.125], [3.769, 2.57, 23.342], [0.281, 9.402, 18.119], [3.733, 3.503, 19.695], [10.413, 1.747, 18.587], [5.91, 8.087, 14.608], [3.771, 4.04, 21.951], [7.27, 4.039, 21.96], [5.574, 0.694, 18.538], [2.027, 6.527, 23.724], [2.099, 9.853, 16.305], [0.268, 4.043, 21.964], [7.268, 2.566, 23.347], [5.739, 5.024, 16.138], [7.418, 7.031, 17.856], [9.018, 6.526, 23.732], [3.697, 8.532, 19.838], [0.457, 3.281, 19.821], [5.204, 2.183, 14.921], [10.128, 6.706, 16.91], [2.18, 2.251, 19.693], [2.022, 3.719, 23.772], [7.272, 1.314, 21.76], [0.379, 8.56, 19.936], [3.776, 6.568, 21.766], [0.26, 1.317, 21.765], [1.751, 2.57, 16.402], [5.521, 5.157, 22.248], [0.266, 9.288, 21.966], [7.271, 6.566, 21.769], [5.572, 4.817, 20.096], [3.767, 9.288, 21.959], [9.016, 3.717, 23.78], [7.1, 3.35, 19.836], [0.692, 4.147, 16.215], [3.77, 7.819, 23.353], [3.925, 8.972, 16.184], [0.268, 7.822, 23.36], [9.018, 5.158, 22.256], [2.037, 7.534, 19.472], [5.519, 1.274, 23.712], [7.268, 7.818, 23.356], [3.767, 1.313, 21.76], [9.045, 4.393, 20.16], [7.27, 9.286, 21.962], [5.52, 6.524, 23.726], [0.545, 8.462, 16.354], [0.267, 2.57, 23.35], [5.453, 7.488, 19.583], [5.519, 10.402, 22.243], [0.27, 6.569, 21.774], [9.016, 8.97, 23.784], [2.017, 10.406, 22.249], [5.516, 3.716, 23.773], [7.309, 8.51, 19.682], [7.368, 1.772, 18.602], [7.354, 4.568, 18.24], [9.17, 7.331, 19.7], [2.016, 1.278, 23.717], [9.016, 10.406, 22.25], [5.54, 5.935, 18.088], [2.021, 5.159, 22.25], [5.441, 0.013, 16.356], [9.014, 1.275, 23.723], [1.978, 4.651, 20.216], [4.516, 7.344, 17.071], [7.742, 7.823, 15.787], [3.166, 2.383, 12.005], [5.575, 9.99, 20.182], [3.626, 7.407, 10.996], [8.658, 6.59, 14.355], [3.943, 3.462, 16.222], [4.069, 1.961, 17.851], [3.452, 0.825, 13.159], [6.582, 0.048, 13.983], [1.984, 0.785, 18.092], [7.662, 1.522, 15.886], [8.922, 0.401, 17.788], [0.687, 2.273, 11.427], [7.248, 3.63, 15.868], [0.072, 4.402, 18.088], [1.985, 9.983, 20.19], [4.861, 4.715, 12.763], [3.908, 4.657, 18.083]]}, "structure_after_r2SCAN": {"cell_angstrom": [10.5, 10.5, 29.0], "elements": "O Si O Si O O Si Si O Si O Si O O O O Si O O O O Si Si O O O Si O O O O O Si O O O O Si O O O O Si O O Si Si Si O O O Si O O Si O O O O O O Si Si O O O O O Si Si Si Si O O O O O Hf O Hf O Hf O O O O Hf O O O Hf O O O Hf Hf O O O O O Hf O O O Hf O O O O O Hf Hf Hf Hf Hf Hf O O Hf O O O O Hf Hf O Hf O O Hf O Hf O O O O Hf Hf Hf O O O O Dy O O Hg O Dy O Hg O Dy O Dy O Hg O O Hg O", "tags": "110001111000001110101000011001101010100010010100000011001001111111111100121211121111221212211211111221221222122112122122212212122222111122121211111111111111111111", "positions_angstrom": [[2.285, 4.305, 15.091], [6.879, 2.395, 11.2], [5.775, 4.204, 5.477], [0.482, 7.724, 6.12], [7.397, 4.171, 7.487], [2.605, 3.529, 9.858], [5.697, 10.321, 10.609], [2.163, 2.209, 10.733], [6.532, 3.604, 12.189], [7.151, 4.893, 6.04], [1.87, 5.605, 8.356], [2.647, 4.184, 8.366], [4.549, 8.046, 6.378], [10.038, 4.964, 7.352], [6.868, 2.647, 9.578], [7.574, 5.352, 10.125], [6.432, 6.439, 9.748], [0.224, 9.252, 5.576], [7.387, 7.774, 9.773], [6.677, 8.81, 7.491], [5.781, 1.197, 11.435], [1.114, 0.074, 6.028], [10.056, 5.0, 5.72], [2.691, 8.866, 8.281], [0.391, 0.531, 7.397], [3.096, 5.587, 12.867], [2.244, 5.707, 14.238], [0.072, 7.45, 7.696], [1.223, 1.496, 5.247], [10.149, 6.075, 9.846], [2.689, 6.946, 15.165], [8.544, 4.627, 5.216], [2.844, 9.843, 9.615], [0.797, 4.043, 5.24], [5.726, 1.717, 19.548], [3.434, 2.932, 5.532], [7.005, 10.313, 9.7], [5.918, 7.465, 7.009], [4.088, 4.281, 7.63], [10.306, 6.548, 5.238], [4.227, 9.428, 13.806], [8.363, 1.619, 7.582], [0.286, 5.98, 8.376], [9.491, 3.648, 10.045], [2.669, 10.062, 6.082], [9.696, 5.292, 13.809], [9.507, 0.617, 8.204], [7.537, 9.067, 8.837], [5.611, 6.534, 8.301], [2.092, 7.518, 6.068], [8.942, 9.605, 8.309], [4.738, 3.371, 6.434], [8.397, 1.938, 11.664], [9.855, 1.067, 9.686], [7.131, 2.637, 7.971], [1.788, 3.089, 7.494], [9.354, 5.166, 12.212], [5.706, 2.26, 7.204], [6.842, 6.506, 6.072], [0.658, 6.093, 13.947], [4.446, 10.147, 9.632], [9.719, 2.225, 10.767], [5.737, 9.009, 13.242], [5.26, 6.205, 10.837], [9.949, 3.804, 14.528], [2.359, 8.955, 10.884], [5.637, 9.048, 11.623], [2.22, 0.849, 9.804], [6.629, 0.531, 14.926], [9.097, 5.107, 10.618], [1.808, 2.898, 5.856], [3.081, 8.616, 6.716], [9.495, 8.826, 15.577], [2.356, 8.343, 23.325], [4.167, 9.147, 17.738], [5.856, 8.341, 23.32], [7.444, 9.051, 17.712], [9.388, 5.319, 18.043], [9.32, 9.327, 19.659], [4.106, 1.944, 22.887], [0.63, 8.985, 17.682], [4.07, 2.883, 19.243], [10.779, 1.412, 17.764], [5.88, 7.667, 14.083], [4.109, 3.413, 21.496], [7.608, 3.412, 21.505], [5.908, 0.132, 18.126], [2.364, 5.9, 23.269], [2.343, 9.309, 15.793], [0.605, 3.416, 21.508], [7.605, 1.939, 22.891], [5.936, 4.42, 15.727], [7.756, 6.493, 17.578], [9.355, 5.899, 23.276], [4.029, 7.988, 19.404], [0.819, 2.784, 19.33], [5.541, 1.68, 14.591], [10.57, 6.389, 16.837], [2.467, 1.664, 19.232], [2.359, 3.092, 23.316], [7.61, 0.687, 21.305], [0.725, 8.008, 19.433], [4.114, 5.942, 21.31], [0.598, 0.69, 21.31], [2.212, 1.763, 15.803], [5.858, 4.531, 21.793], [0.603, 8.662, 21.511], [7.609, 5.94, 21.314], [5.922, 4.226, 19.636], [4.104, 8.662, 21.504], [9.354, 3.091, 23.324], [7.45, 2.798, 19.357], [0.85, 3.123, 15.887], [4.107, 7.193, 22.897], [4.19, 8.406, 15.736], [0.606, 7.195, 22.904], [9.356, 4.532, 21.8], [2.386, 6.985, 19.005], [5.857, 0.648, 23.257], [7.606, 7.192, 22.901], [4.105, 0.687, 21.305], [9.391, 3.808, 19.69], [7.608, 8.659, 21.506], [5.857, 5.898, 23.27], [0.743, 7.968, 15.894], [0.604, 1.944, 22.895], [5.741, 6.904, 19.177], [5.857, 9.775, 21.788], [0.608, 5.942, 21.319], [9.354, 8.343, 23.329], [2.354, 9.779, 21.793], [5.853, 3.09, 23.317], [7.63, 7.891, 19.294], [7.701, 1.174, 18.204], [7.698, 4.01, 17.749], [9.496, 6.772, 19.394], [2.354, 0.652, 23.261], [9.354, 9.779, 21.794], [5.906, 5.328, 17.652], [2.359, 4.532, 21.794], [5.904, -0.545, 15.969], [9.352, 0.649, 23.268], [2.316, 4.071, 19.75], [5.288, 6.936, 16.542], [7.526, 7.673, 15.693], [3.157, 2.286, 12.01], [5.868, 9.404, 19.738], [3.603, 7.367, 10.939], [8.566, 6.06, 14.593], [4.219, 2.921, 15.827], [4.392, 1.421, 17.459], [3.538, 0.678, 13.098], [6.89, -0.428, 13.616], [2.317, 0.186, 17.593], [8.047, 1.096, 15.479], [9.249, -0.156, 17.361], [0.686, 2.297, 11.447], [7.633, 3.346, 15.219], [0.499, 3.957, 17.633], [2.32, 9.412, 19.742], [4.799, 4.5, 12.593], [4.214, 4.127, 17.677]]}, "notes_on_the_results": {"known_limit": "Where our DFT code holds a lanthanide's 4f shell in the core, it uses pslibrary's PAW files with an added f projector. That projector was set by agreement with VASP, so a repeat in VASP isn't wholly independent. "}, "run_times": ["melt and quench of 2 cells with the learned potential PET-MAD, 64 runs (162 atoms): 2,277 to 5,205 s each on 4 vCPUs (AMD EPYC, Intel Xeon).", "r²SCAN relaxation in our DFT code, 122 runs (162 atoms): 187 to 1,549 s each on 16 vCPUs (AMD EPYC, Intel Xeon).", "HSE06 single point in our DFT code, 3 runs (162 atoms): 560 to 1,473 s each on 16 vCPUs (AMD EPYC, Intel Xeon)."]}